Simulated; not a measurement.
{"formula": "ZrSiS", "space_group": "P4/nmm", "property": "sound speeds, the Debye temperature, and rough estimates of the thermal conductivity", "method": {"name": "Christoffel's equation for sound, starting from the crystal as relaxed in revTPSS", "program": "VASP 6.6.1", "run_in": "revTPSS", "by_quantity": ["Debye temperature, longitudinal speed of sound, transverse speed of sound: revTPSS, from the elastic constants"], "in_general": "The elastic constants, from strained cells in the ground state's own method, give the speeds and the Debye temperature. Cahill's model gives the conductivity of a glass, and Slack's formula a rough one for the crystal, with no scattering calculated and the anharmonicity guessed from Poisson's ratio. In our test on 51 measured crystals, with r²SCAN's elastic constants, Slack's was typically off by a factor of 2.6, either way. The ground state's own program gives the stresses. Our own scripts fit the elastic constants to them, and apply the published formulas."}, "structure": {"origin_choice": 2, "cell": {"a": 3.536, "c": 8.09}, "sites": [["Zr", "2c", 0.25, 0.25, 0.269], ["Si", "2a", 0.75, 0.25, 0], ["S", "2c", 0.25, 0.25, 0.6215]], "relaxed_in": "revTPSS", "starting_structure": "a measured one from the Crystallography Open Database"}, "values": {"longitudinal_sound_speed_of_a_polycrystal_in_km/s": 7.32, "shear_sound_speed_of_a_polycrystal_in_km/s": 4.42, "Debye_mean_of_the_sound_speeds_in_km/s": 4.86, "highest_sound_speed_in_any_direction_in_km/s": 7.93, "lowest_sound_speed_in_any_direction_in_km/s": 4.0, "acoustic_impedance_of_a_polycrystal_in_MRayl": 36.4, "Debye_temperature_from_the_elastic_constants_in_K": 565, "least_lattice_thermal_conductivity_at_300_K_by_Cahill's_model_in_W/(m_K)": 1.12, "lattice_thermal_conductivity_at_300_K_by_Slack's_formula_in_W/(m_K)": null}, "notes_on_the_results": {"notes": ["Sound, from the elastic constants by VASP's revTPSS: in a polycrystal 7.32 km/s lengthwise and 4.42 in shear, from a bulk modulus of 137 GPa, a shear modulus of 97.1 GPa and a density of 4.97 g/cm³. Its acoustic impedance is 36.4 MRayl.", "The three waves' speeds in km/s are 7.31, 5.29 and 4.34 along a; 6.62, 4.34 and 4.34 along c. Over all directions they range from 4.00 to 7.93.", "Debye temperature: 565 K, from a mean speed of 4.86 km/s, which is over the single crystal's directions and weights the slowest waves most.", "Cahill's model gives 1.12 W/(m K) at 300 K for the conductivity that its lattice would have as a glass, which is roughly the least that it could have.", "In revTPSS it is a metal, whose electrons carry and scatter heat, so Slack's estimate is left out."]}, "run_times": {"this_calculation": ["The learned potential PET-OMat, finite-difference Hessian to precondition DFT's relaxation, 4 runs (6 atoms): 12 s each on 4 vCPUs (AMD EPYC), summing to 48 s.", "VASP, revTPSS relaxation in a fixed cell for the elastic constants, 2 runs (6 atoms, 3,249 k-points): 8.7 min (3 steps) and 14 min (4 steps) on 32 vCPUs.", "VASP, revTPSS relaxation in a fixed cell for the elastic constants, 2 runs (6 atoms, 3,249 k-points): 11 min (4 steps) and 11 min (3 steps) on 16 vCPUs (AMD EPYC).", "Together these used 18 vCPU-hours."]}}